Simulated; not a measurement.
{"formula": "C3H14AgClN6OS3", "space_group": "P-1", "property": "effective masses", "method": {"name": "r²SCAN+rVV10 without spin–orbit coupling or phonons, as the bare bands' conductivity masses, averaged over each edge's carriers at 300 K", "program": "The DFT code and BoltzTraP2 26.3.1"}, "notes": ["A carrier's mass is the harmonic mean over directions.", "The distance to the next band is the least at one k-point, among the states within 0.1 eV of the edge.", "A density-of-states mass gives the effective density of states at 300 K, and can lie under the conductivity mass where a band isn't parabolic.", "Values are capped at 50 mₑ. A heavier mass is only rough, and the interpolation's noise can make it far too light.", "Coordinates of k are in the reciprocal axes of the conventional cell.", "The remaining notes are on the crystal's structure and ground state.", "r²SCAN+rVV10 puts Cu's and Ag's filled d levels too high, so such a compound's gap is typically 0.6 to 1.1 eV too narrow, and can close."], "structure": {"cell": {"a": 6.051, "b": 9.963, "c": 10.865, "alpha": 99.47, "beta": 91.95, "gamma": 103.15}, "sites": [["Ag", "2i", 0.1229, 0.0307, 0.3886], ["C", "2i", 0.0832, 0.6866, 0.4571], ["C", "2i", 0.1926, 0.1938, 0.1433], ["C", "2i", 0.3853, 0.8115, 0.2064], ["O", "2i", 0.4856, 0.5283, 0.6312], ["N", "2i", 0.1081, 0.5843, 0.3673], ["N", "2i", 0.1772, 0.314, 0.1087], ["N", "2i", 0.1904, 0.7947, 0.1385], ["N", "2i", 0.2169, 0.7194, 0.5616], ["N", "2i", 0.3938, 0.1611, 0.141], ["N", "2i", 0.4821, 0.2758, 0.8288], ["H", "2i", 0.0092, 0.5639, 0.2862], ["H", "2i", 0.0304, 0.3466, 0.1161], ["H", "2i", 0.0955, 0.8669, 0.1548], ["H", "2i", 0.148, 0.7177, 0.0625], ["H", "2i", 0.1851, 0.7903, 0.6331], ["H", "2i", 0.2374, 0.5344, 0.3726], ["H", "2i", 0.3156, 0.379, 0.0831], ["H", "2i", 0.3316, 0.6623, 0.5782], ["H", "2i", 0.3418, 0.2718, 0.7736], ["H", "2i", 0.3892, 0.4372, 0.592], ["H", "2i", 0.418, 0.0798, 0.1806], ["H", "2i", 0.4396, 0.538, 0.7169], ["H", "2i", 0.4717, 0.6476, 0.095], ["H", "2i", 0.4661, 0.7684, 0.8766], ["S", "2i", 0.0469, 0.915, 0.8159], ["S", "2i", 0.1295, 0.2271, 0.5665], ["S", "2i", 0.4705, 0.9399, 0.3357], ["Cl", "2i", 0.2592, 0.543, 0.8961]], "relaxed_in": "r²SCAN+rVV10", "starting_structure": "a measured one from the Crystallography Open Database"}, "values": {"electron_mass_mₑ": 3.9, "electron_masses_by_direction_mₑ": {"at 14° from a": 2.4, "at 11° from the normal to the ab plane": 4.7, "at 14° from [110]": 7.4}, "electron_density_of_states_mass_mₑ": 3.1, "effective_density_of_conduction_states_at_300_K_per_cm3": 1.4e+20, "conduction_bottom_at": "zone-boundary point k = (0.5, 0, −0.5)", "distance_to_the_next_conduction_band_eV": 0.25, "hole_mass_mₑ": 5.4, "hole_masses_by_direction_mₑ": {"along a": 1.8, "at 7° from the normal to the ab plane": "over 50", "at 15° from b": "over 50"}, "hole_density_of_states_mass_mₑ": 7.2, "effective_density_of_valence_states_at_300_K_per_cm3": 4.8e+20, "valence_top_at": "zone-boundary point k = (0.5, 0, 0)", "distance_to_the_next_valence_band_eV": 0.17}, "ground_state": {"method": "r²SCAN+rVV10", "program": "dft", "energy_above_hull_meV_per_atom": 40, "magnetic_order": "none"}, "notes_on_the_results": {"notes": ["Holes, whose edge lies at the zone-boundary point k = (0.5, 0, 0): 1.83 mₑ along a, 270 at 7° from the normal to the ab plane and 880 at 15° from b, with a harmonic mean of 5.45. Their density-of-states mass, with all bands and valleys, is 7.18 mₑ. At the edge's own wavevector, the next band lies 0.20 eV lower. Among the states within 0.1 eV of the edge, that vertical distance falls to about 0.17 eV."], "on_the_method": {"known_error": "We have no test on crystals of molecules or on bands as narrow as its electrons' and holes', whose masses depend strongly on the functional, and whose real carriers often hop as small polarons."}}, "run_times": {"this_property": ["r²SCAN+rVV10 single point with band energies, 4 runs (58 atoms, 16 k-points): from 22 s (bands at 50 k-points) to 1.8 min (bands at 320 k-points) on 16 vCPUs (Intel Xeon), summing to 5.2 min.", "BoltzTraP2, band interpolation and Boltzmann transport (58 atoms, 6 bands, 239 irreducible k-points): 3 s on 4 vCPUs (AMD EPYC).", "Together these used 83 vCPU-minutes."]}}